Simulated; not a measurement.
{"formula": "Ti2AuN", "space_group": "P6_3/mmc", "property": "relaxed structure and formation energy", "method": {"name": "r²SCAN", "program": "our DFT code", "known_error": "On compounds other than oxides and halides in our tests, it missed measured formation enthalpies by 0.06 eV per atom and volumes by 1.6% on average. Its competing phases and elements may have used any of our builds. Put on one zero, their energies agreed within 0.13 meV per atom in nine of ten, but about one magnetic run in fifty ended in another state."}, "notes": ["A learned potential took the relaxation's first steps, and DFT finished it. No distortion of lower symmetry was looked for, except any that an order of spins or orbitals brings, so the crystal may be unstable against one.", "The values with spin–orbit coupling rest on a further run, with no atom moved. All the others leave it out. In our tests on six compounds, our DFT code and VASP differed by 0.01 eV per atom on average in the coupling's effect on the formation energy.", "The hull is built from a list of measured and predicted phases of these elements, in the same method. Most of those were relaxed by a learned potential and then loosely by DFT, which in a few left the potential's cell as it was.", "In our tests the cohesive energies of 22 transition metals missed by 0.4 eV per atom on average, and a compound carries its elements' errors in proportion.", "The states at the Fermi level are averaged over about 0.1 eV.", "The formation energy is relative to ω-Ti (lower in r²SCAN than its usual form), fcc Au and N₂ molecules."], "values": {"formation_energy_eV_per_atom": -1.221, "energy_above_hull_meV_per_atom": 38, "cohesive_energy_eV_per_atom": 5.62, "band_gap_eV": 0.0, "states_at_fermi_level_per_eV_per_atom": 0.37, "unenhanced_sommerfeld_coefficient_mJ_per_K2_per_mol_of_atoms": 0.86, "density_g_per_cm3": 9.55, "volume_Å3_per_atom": 13.33, "magnetic_order": "none", "formation_energy_with_spin_orbit_eV_per_atom": -1.239, "band_gap_with_spin_orbit_eV": 0.0, "states_at_fermi_level_with_spin_orbit_per_eV_per_atom": 0.35, "dimensions_of_bonding": 3, "is_polar": false, "nearest_neighbours_Å": {"Ti–N": 2.08, "Ti–Au": 2.84}, "neighbours": {"Ti": "3 N at 2.08 Å, 3 Au at 2.84 Å and 9 Ti (3 at 2.85 and 6 at 3.02 Å)", "Au": "6 Ti at 2.84 Å and 6 Au at 3.02 Å [anticuboctahedron]", "N": "6 Ti at 2.08 Å [NTi₆ octahedron, angles 87 to 93°]"}, "lowest_mixture_of_other_formulas": [{"formula": "Ti6N5", "space_group": "C2/m", "share_of_atoms": 0.423, "formation_energy_eV_per_atom": -1.854, "structure_is_from": "Alexandria"}, {"formula": "Ti3AuN", "space_group": "Pm-3m", "share_of_atoms": 0.288, "formation_energy_eV_per_atom": -1.138, "structure_is_from": "Alexandria"}, {"formula": "TiAu2", "space_group": "Cmcm", "share_of_atoms": 0.288, "formation_energy_eV_per_atom": -0.489, "structure_is_from": "our own calculations"}], "energy_above_that_mixture_meV_per_atom": 32}, "structure": {"cell": {"a": 3.024, "c": 13.473}, "sites": [["Ti", "4f", "1/3", "2/3", 0.5837], ["Au", "2c", "1/3", "2/3", 0.25], ["N", "2a", 0, 0, 0]], "relaxed_in": "r²SCAN", "before_relaxation": {"source": "a calculated one, made by putting other elements into a structure from the Materials Project or the Crystallography Open Database and relaxing it with the learned potential PET-OMat", "space_group": "P6_3/mmc", "cell": {"a": 3.036, "c": 13.571}, "sites": [["Ti", "4f", "1/3", "2/3", 0.5832], ["Au", "2c", "1/3", "2/3", 0.25], ["N", "2a", 0, 0, 0]]}}, "notes_on_the_results": {"notes": ["Through its 3 N, Ti shares edges with 3 Ti, and corners with 9 Ti (Ti–N–Ti 93 to 180°). That count leaves out Au.", "The crystal lies 38 meV per atom above another structure of this formula, one from Alexandria in space group Cmcm. That structure has a formation energy of −1.259 eV per atom and 13.3 Å³ per atom, and is listed with 8 atoms in its primitive cell. On its own mesh of k-points, that structure's gap is zero in r²SCAN.", "No lower state came from starting with parallel spins."]}, "run_times": {"relaxation_and_ground_state": ["The learned potential PET-MAD, first guess at the structure, which DFT may not use (8 atoms): 10 s on 4 vCPUs (Intel Xeon).", "Our DFT code, r²SCAN single point, 4 runs (8 atoms): from 4 s (432 k-points, light settings) to 11 s (432 k-points, spin-polarised, light settings) on 4 vCPUs, summing to 28 s.", "Our DFT code, r²SCAN single point (8 atoms, 432 k-points, spin-polarised, light settings): 4 s on 16 vCPUs (AMD EPYC).", "Our DFT code, r²SCAN relaxation (8 atoms, 432 k-points, 5 steps): 8 s on 16 vCPUs (AMD EPYC).", "Our DFT code, r²SCAN relaxation (8 atoms, 1,024 k-points, 4 steps): 13 s on 4 vCPUs (AMD EPYC).", "Our DFT code, r²SCAN single point with band energies (8 atoms, 507 k-points, bands at 174 k-points): 18 s on 4 vCPUs (Intel Xeon Platinum 8259CL).", "Our DFT code, r²SCAN single point with density of states (8 atoms, 300 k-points, 2,400-point k-mesh for the density of states): 7 s on 4 vCPUs (AMD EPYC 9R45).", "Our DFT code, r²SCAN+SOC single point with density of states (8 atoms, 300 k-points, 2,400-point k-mesh for the density of states): 10 s on 16 vCPUs (AMD EPYC).", "Together these used 11 vCPU-minutes."]}}